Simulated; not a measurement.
{"formula": "BaIn7Sn5", "space_group": "Imm2", "property": "electric field gradients and quadrupole couplings", "method": {"name": "r²SCAN", "program": "dft", "known_error": "In our tests on 74 crystals, 83 quadrupole couplings of various elements lay typically 10% from the measured ones, and within 25% four times in five, though small ones can be far off."}, "notes": ["The gradients are for atoms at rest. Vzz is the tensor's principal value of largest size. A coupling is the size of eQVzz/h, for the isotope's tabulated quadrupole moment Q (Stone, IAEA, INDC(NDS)-0833, 2021). A site's number counts its element's sites in the structure's order.", "Spin–orbit coupling is left out, which can move the gradients at and beside In and Sn. In our tests it moved some heavy elements' by next to nothing, and Bi's in Bi₂Se₃ by over half.", "The remaining notes are on the crystal's structure and ground state.", "r²SCAN puts grey tin, the reference for Sn, about 0.1 eV per atom too far below white tin, the metal (against the real difference in Mehl et al., arXiv:2010.07168). So a metal's formation energy can be about 0.1 eV too high for each Sn atom, as our fit to measured intermetallics also finds, with a wide scatter. That changes its energy above the hull only where elemental Sn is a competing phase."], "caution": "Some of these results are doubtful; see the notes after them.", "values": {"sites": {"Ba": {"Vzz_1e21_V_per_m2": 3.36, "asymmetry": 0.03, "isotope": "137Ba", "quadrupole_coupling_size_MHz": 19.2, "highest_NQR_line_MHz": 9.58}, "In1": {"Vzz_1e21_V_per_m2": 9.6, "asymmetry": 0.78, "Vzz_axis": "along a", "isotope": "115In", "quadrupole_coupling_size_MHz": 179, "highest_NQR_line_MHz": 28.3}, "In2": {"Vzz_1e21_V_per_m2": 11.0, "asymmetry": 0.72, "Vzz_axis": "along a", "isotope": "115In", "quadrupole_coupling_size_MHz": 205, "highest_NQR_line_MHz": 32.7}, "In3": {"Vzz_1e21_V_per_m2": -4.47, "asymmetry": 0.9, "Vzz_axis": "along b", "isotope": "115In", "quadrupole_coupling_size_MHz": 83.4, "highest_NQR_line_MHz": 13.0}, "In4": {"Vzz_1e21_V_per_m2": -3.28, "asymmetry": 0.16, "Vzz_axis": "at 32° to its shortest bond (to Sn)", "isotope": "115In", "quadrupole_coupling_size_MHz": 61.2, "highest_NQR_line_MHz": 10.2}, "In5": {"Vzz_1e21_V_per_m2": -10.9, "asymmetry": 0.78, "Vzz_axis": "towards a neighbouring In", "isotope": "115In", "quadrupole_coupling_size_MHz": 203, "highest_NQR_line_MHz": 32.1}, "Sn1": {"Vzz_1e21_V_per_m2": 4.35, "asymmetry": 0.14}, "Sn2": {"Vzz_1e21_V_per_m2": 6.8, "asymmetry": 0.68}}}, "structure": {"cell": {"a": 6.953, "b": 10.403, "c": 10.513}, "sites": [["Ba", "2a", 0, 0, 0], ["In", "2a", 0, 0, 0.357], ["In", "2a", 0, 0, 0.6499], ["In", "2b", 0, 0.5, 0.7285], ["In", "4d", 0, 0.277, 0.5125], ["In", "4d", 0, 0.3543, 1.0106], ["Sn", "2b", 0, 0.5, 0.3175], ["Sn", "8e", 0.2437, 0.2509, 0.2562]], "relaxed_in": "r²SCAN", "starting_structure": "a calculated one from the Alexandria database"}, "ground_state": {"method": "r²SCAN", "program": "dft", "energy_above_hull_meV_per_atom": 140, "magnetic_order": "none"}, "notes_on_the_results": {"notes": ["By Löwdin's projections, In1's p orbital along the axis of Vzz holds 0.47 electrons, and the two across it 0.62 each on average; In2's p orbital along the axis of Vzz holds 0.45 electrons, and the two across it 0.62 each on average; In5's p orbital along the axis of Vzz holds 0.68 electrons, and the two across it 0.50 each on average. These counts move charge from anions to cations, so they compare only between sites with like neighbours, and to about 0.03 electron. In our tests an imbalance of under 0.2 electron followed the gradient poorly.", "At Ba, Sn1 and Sn2, a coarser mesh of k-points may change the gradient by up to a quarter, or by 0.04 × 10²¹ V/m² where it is small.", "Where the asymmetry is near 1, Vzz's sign and axis say little."]}, "run_times": {"this_property": ["r²SCAN single point with electric field gradients, 2 runs (13 atoms): 10 s (256 k-points) and 18 s (500 k-points) on 16 vCPUs (AMD EPYC).", "r²SCAN single point (13 atoms, 256 k-points): 25 s on 16 vCPUs (AMD EPYC).", "Together these used 14 vCPU-minutes."]}}